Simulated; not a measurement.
{"formula": "Nd2ScCrO6", "space_group": "P2_1/c", "property": "Bader charges", "method": {"name": "r²SCAN+U (U = 1 eV on Cr), with Bader's analysis of the density", "program": "our DFT code", "known_error": "In our tests on ten compounds of lanthanides with 4f in the core, our DFT code's charge on the lanthanide was 0.03 to 0.08 e higher than VASP's, and no other element's differed by more."}, "notes": ["A Bader charge is not an oxidation state: in a salt it's usually smaller, and in an alloy it also counts how the atoms share the space.", "Our own script averages the atoms' charges, and gives any maximum of the density on a bond between two like atoms of a non-metal or metalloid to those atoms.", "The remaining notes are on the crystal's structure and ground state.", "Nd is calculated as trivalent, with its 4f electrons held in the core, so their moment and levels are left out. Its PAW file is pslibrary's, regenerated with an added f projector that was set by agreement with VASP.", "In our tests on oxides, the gap in r²SCAN with a U missed measured ones by 0.5 eV on average, and was about as often too wide as too narrow.", "r²SCAN+U can choose the wrong magnetic order, or give one to a crystal that really has none."], "values": {"mean_charges_e": {"Nd": 2.19, "Sc": 2.05, "Cr": 1.86, "O": -1.38}, "mean_basin_volumes_Å3": {"Nd": 16.0, "Sc": 7.9, "Cr": 7.5, "O": 12.5}}, "structure": {"cell": {"a": 5.5, "b": 5.669, "c": 9.575, "beta": 124.8}, "sites": [["Nd", "4e", 0.2638, 0.0528, 0.7502], ["Sc", "2a", 0, 0, 0], ["Cr", "2d", 0.5, 0, 0.5], ["O", "4e", 0.1622, 0.0287, 0.2559], ["O", "4e", 0.2594, 0.7005, 0.0493], ["O", "4e", 0.352, 0.2104, 0.0502]], "relaxed_in": "r²SCAN+U (U = 1 eV on Cr)", "starting_structure": "a calculated one from the Alexandria database"}, "ground_state": {"method": "r²SCAN+U", "program": "our DFT code", "energy_above_hull_meV_per_atom": 5, "magnetic_order_without_4f_moments": "antiferromagnetic"}, "run_times": {"this_property": ["Our DFT code, r²SCAN+U single point with Bader charges (20 atoms, 150 k-points, spin-polarised): 91 s on 16 vCPUs (Intel Xeon)."]}}